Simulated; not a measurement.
{"material": "amorphous SiO₂/largely crystalline HfO₂ with an oxide layer of 75% Zr and 25% Mg", "family": "dipole layers between amorphous silica and largely crystalline hafnia", "design": {"dopant": "Mg", "codopant": "Zr", "share": 75}, "added_cations_1e14_per_cm2": {"Mg": 1.81, "Zr": 5.44}, "method": "Learned potentials made this structure. NEP89 quenched the two films, and PET-MAD relaxed them, and then, with every mass set to 25 u, melted the middle of the stack at 5000 K, held it at 3200 K for 4.5 ps, cooled it to 1400 K in 9 ps and then to 100 K, and relaxed it. r²SCAN at 500 eV (PAW, Γ point, dipole correction) then relaxed it for up to 12 steps, towards 0.12 eV/Å. Atoms tagged 0 stayed where the potentials put them, and those tagged 2 moved as one body. The undoped stacks' and crystalline oxides' values were calculated beforehand in the DFT code, with the same PAW files. A threshold shift is the vacuum step of a blank, which is the same stack with a layer of HfO₂, less this stack's.", "check_against_measurements": "This method missed its check: for six elements, differences between mean shifts were 0.32 V off, where 0.25 was allowed and predicting no change gives 0.44. That supports a large change's direction, and not its size. The other quantities are unchecked. No measured shift was compared for Zr.", "limits": "There is no silicon channel, gate metal or fixed charge, and the layer was put at the interface by hand. The potentials have no explicit long-range electrostatics. PET-MAD's energies favour large dipoles more than r²SCAN's do, so it probably exaggerates differences between layers. The slab's free faces can set its gap. The melt's height is fixed by an assumed volume for each oxide, which the added thickness mostly repeats.", "note": "This is one small glass. Its step scatters from glass to glass by 0.6 to 1.2 V, depending on the layer, so only the mean of many is a prediction. A state's shares are as the DFT code divides it among the atoms, and another division would give other shares.", "zero_of_the_shifts": "The blank only adds HfO₂ to HfO₂, which should shift nothing, yet its vacuum step lies 0.26 ± 0.05 V from that of the stack with no layer, for an unknown cause. So the zero of these shifts is unsure by about that much, and those from the blank were mostly more negative than the measured ones. This layer's mean shift is negative from the blank and positive from the stack with no layer, so the calculation doesn't show which way it moves a threshold.", "threshold_shift_of_all_cells_V": {"mean": -0.092, "standard_error": 0.061, "cells": 128, "mean_from_the_stack_with_no_layer": 0.173}, "r2SCAN": {"vacuum_step_hafnia_less_silica_eV": -2.344, "slab_gap_eV": 3.407, "highest_filled_state_shares": {"O": 0.95, "Si": 0.04, "Hf": 0.0, "Zr": 0.0, "Mg": 0.01}, "lowest_empty_state_shares": {"O": 0.4, "Si": 0.0, "Hf": 0.36, "Zr": 0.24, "Mg": 0.0}, "threshold_shift_V": 1.077, "largest_force_left_eV_per_angstrom": 0.095, "dopants": {"Mg": {"effective_coordination_number": 3.77, "oxygen_bond_angstrom": 1.974, "share_of_its_oxygens_on_Si": 0.75, "share_of_its_oxygens_on_Hf": 0.12}, "Zr": {"effective_coordination_number": 5.35, "oxygen_bond_angstrom": 2.088, "share_of_its_oxygens_on_Si": 0.31, "share_of_its_oxygens_on_Hf": 0.58}}, "Si_O_Si_bridges": 43, "oxygens_on_one_Si": 11, "O_O_bonds": 0}, "structure_from_the_learned_potentials": {"cell_angstrom": [10.5, 10.5, 29.0], "elements": "O O Si O O O O O O Si Si O Si Si Si O O O Si O O O Si O O O Si Si O O Si O O O Si O Si O O Si O O O O O Si O Si O Si Si O O Si Si Si O O O O O Si O O O O Si Si O O O O Hf O O Hf Hf O O Hf O O O Hf O O O O O O O O O Hf O O O Hf Hf O O Hf O Hf O O Hf O Hf O Hf O O O Hf O Hf Hf O O O O O Hf Hf O Hf Hf Hf Hf O O O O O O Hf O O O O Hf O O Zr Zr O O Mg O Mg Zr O O O O O O O O Zr O O Zr Zr O", "tags": "0111101110000010111110111110000101101110001000100110001101101110110101012112212111112221121122221122211112222121211112222211211211111122112222221111111111111111111111", "positions_angstrom": [[4.499, 5.243, 8.205], [2.109, 2.739, 9.752], [6.428, 7.465, 11.424], [1.16, 6.579, 15.34], [3.107, 9.123, 12.36], [5.368, 9.921, 8.034], [6.219, 6.986, 12.987], [9.447, 2.396, 12.334], [10.258, 6.228, 10.897], [0.792, 3.009, 8.855], [7.914, 2.068, 6.581], [8.447, 5.785, 8.714], [2.76, 0.124, 5.84], [0.438, 2.083, 6.07], [8.74, 5.954, 10.321], [2.792, 8.955, 5.427], [1.851, 6.218, 12.407], [10.461, 0.124, 13.481], [0.257, 6.147, 12.44], [8.003, 7.264, 10.961], [2.21, 0.888, 11.52], [0.823, 3.657, 5.686], [2.352, 9.823, 11.047], [5.623, 0.999, 9.964], [6.216, 9.083, 11.35], [7.529, 2.257, 10.627], [2.701, 2.39, 11.231], [3.788, 9.513, 8.228], [1.086, 4.467, 8.136], [6.609, 2.054, 5.576], [2.963, 7.455, 6.258], [0.911, 9.205, 10.847], [4.731, 3.863, 5.95], [4.274, 2.528, 11.472], [4.896, 5.168, 9.836], [4.02, 1.155, 5.422], [2.908, 4.989, 12.297], [8.359, 10.402, 12.21], [5.645, 6.576, 10.308], [8.201, 5.135, 7.257], [9.337, 1.757, 5.828], [6.716, 5.608, 6.688], [8.377, 4.612, 11.143], [8.079, 3.522, 7.285], [2.84, 0.066, 7.46], [6.01, 0.874, 8.45], [5.794, 3.869, 10.173], [5.057, 2.26, 6.108], [9.622, 5.495, 6.487], [8.836, 3.064, 10.956], [5.852, 2.279, 10.957], [3.342, 8.028, 7.735], [1.396, 0.926, 5.38], [5.08, 5.308, 6.675], [3.06, 9.283, 13.938], [0.414, 7.882, 14.766], [7.493, 1.018, 7.771], [3.474, 0.273, 14.436], [3.753, 5.142, 13.693], [1.676, 6.366, 6.275], [3.623, 5.186, 10.858], [6.68, 10.261, 12.385], [9.973, 3.008, 9.794], [4.261, 6.503, 5.877], [3.369, 9.619, 9.8], [2.182, 4.398, 16.163], [0.707, 5.04, 6.624], [9.175, 1.032, 13.14], [0.707, 1.94, 7.652], [2.11, 3.554, 12.258], [5.08, 1.998, 7.721], [6.131, 1.263, 12.39], [9.078, 4.752, 22.081], [5.72, 10.234, 19.972], [7.407, 10.276, 18.022], [3.826, 2.165, 23.186], [7.326, 2.166, 23.188], [0.726, 2.254, 15.126], [5.576, 6.114, 23.561], [2.211, 8.991, 18.215], [1.964, 10.263, 19.82], [5.609, 7.483, 19.274], [8.768, 7.536, 19.106], [8.976, 8.963, 17.585], [0.322, 8.888, 21.805], [9.079, 3.309, 23.61], [3.826, 8.887, 21.802], [3.99, 5.019, 17.803], [2.011, 2.279, 19.775], [3.83, 6.166, 21.603], [7.215, 4.971, 17.985], [2.15, 7.519, 19.713], [7.321, 8.886, 21.803], [9.071, 10.0, 22.088], [7.324, 6.167, 21.603], [9.072, 0.866, 23.56], [2.206, 4.995, 19.877], [0.232, 6.626, 19.453], [5.574, 10.004, 22.091], [7.331, 3.637, 21.794], [2.075, 3.307, 23.604], [0.202, 1.156, 19.413], [5.567, 2.258, 19.559], [5.575, 3.581, 18.068], [9.048, 5.116, 19.948], [0.327, 6.168, 21.601], [5.579, 4.754, 22.079], [5.575, 0.869, 23.567], [0.323, 7.411, 23.191], [9.082, 2.379, 19.769], [3.825, 7.412, 23.191], [3.992, 10.273, 18.187], [9.07, 8.555, 23.615], [5.495, 4.973, 19.936], [9.103, 3.837, 18.272], [5.356, 6.163, 15.55], [7.235, 6.235, 19.509], [0.325, 2.164, 23.185], [2.074, 6.112, 23.557], [3.829, 3.636, 21.793], [2.075, 0.865, 23.558], [0.322, 0.917, 21.602], [5.267, 9.746, 16.215], [7.426, 1.129, 19.516], [7.321, 7.411, 23.192], [0.289, 5.243, 18.046], [0.419, 0.378, 15.549], [2.074, 9.999, 22.086], [5.761, 9.161, 18.139], [3.824, 6.329, 19.402], [3.873, 8.06, 14.671], [7.488, 2.525, 17.812], [0.326, 2.695, 17.965], [0.387, 8.205, 18.053], [3.832, 0.917, 21.604], [2.074, 8.555, 23.614], [3.734, 1.223, 19.586], [9.112, 3.918, 16.142], [7.322, 0.917, 21.604], [0.327, 3.637, 21.791], [5.572, 8.558, 23.62], [2.078, 4.751, 22.079], [9.075, 6.114, 23.559], [5.577, 3.311, 23.606], [4.042, 0.838, 16.245], [5.974, 8.127, 15.019], [6.929, 3.88, 14.158], [9.815, 8.719, 15.648], [9.983, 9.166, 12.022], [9.135, 10.31, 19.936], [5.707, 5.256, 13.773], [3.386, 6.098, 15.792], [7.159, 8.105, 16.798], [3.62, 2.401, 17.84], [10.301, 4.961, 13.436], [5.498, 2.394, 16.224], [10.025, 0.248, 17.434], [2.052, 0.038, 16.718], [1.536, 9.077, 14.592], [8.538, 1.264, 14.629], [2.029, 3.778, 18.241], [10.276, 7.564, 13.253], [3.481, 7.54, 17.501], [7.462, 2.733, 15.491], [0.378, 4.2, 15.19], [6.521, 9.6, 13.855]]}, "structure_after_r2SCAN": {"cell_angstrom": [10.5, 10.5, 29.0], "elements": "O O Si O O O O O O Si Si O Si Si Si O O O Si O O O Si O O O Si Si O O Si O O O Si O Si O O Si O O O O O Si O Si O Si Si O O Si Si Si O O O O O Si O O O O Si Si O O O O Hf O O Hf Hf O O Hf O O O Hf O O O O O O O O O Hf O O O Hf Hf O O Hf O Hf O O Hf O Hf O Hf O O O Hf O Hf Hf O O O O O Hf Hf O Hf Hf Hf Hf O O O O O O Hf O O O O Hf O O Zr Zr O O Mg O Mg Zr O O O O O O O O Zr O O Zr Zr O", "tags": "0111101110000010111110111110000101101110001000100110001101101110110101012112212111112221121122221122211112222121211112222211211211111122112222221111111111111111111111", "positions_angstrom": [[4.499, 5.243, 8.205], [2.102, 2.707, 9.747], [6.488, 7.466, 11.308], [1.118, 6.498, 15.084], [2.848, 8.925, 12.157], [5.368, 9.921, 8.034], [6.296, 6.942, 12.846], [9.561, 2.374, 12.221], [10.342, 6.268, 10.698], [0.792, 3.009, 8.855], [7.914, 2.068, 6.581], [8.447, 5.785, 8.714], [2.76, 0.124, 5.84], [0.438, 2.083, 6.07], [8.793, 5.983, 10.266], [2.792, 8.955, 5.427], [1.899, 6.185, 12.299], [10.51, -0.042, 13.161], [0.311, 6.148, 12.244], [8.097, 7.342, 10.898], [2.202, 0.839, 11.498], [0.823, 3.657, 5.686], [2.23, 9.809, 10.897], [5.677, 1.001, 9.975], [6.185, 9.063, 11.23], [7.53, 2.316, 10.71], [2.697, 2.333, 11.213], [3.788, 9.513, 8.228], [1.086, 4.467, 8.136], [6.609, 2.054, 5.576], [2.963, 7.455, 6.258], [0.789, 9.304, 10.514], [4.731, 3.863, 5.95], [4.268, 2.502, 11.482], [4.931, 5.144, 9.786], [4.02, 1.155, 5.422], [2.932, 4.947, 12.166], [8.371, 10.416, 11.9], [5.74, 6.524, 10.231], [8.201, 5.135, 7.257], [9.337, 1.757, 5.828], [6.716, 5.608, 6.688], [8.415, 4.679, 11.132], [8.079, 3.522, 7.285], [2.84, 0.066, 7.46], [6.01, 0.874, 8.45], [5.79, 3.846, 10.187], [5.057, 2.26, 6.108], [9.622, 5.495, 6.487], [8.854, 3.121, 10.936], [5.859, 2.277, 10.976], [3.342, 8.028, 7.735], [1.396, 0.926, 5.38], [5.08, 5.308, 6.675], [3.003, 9.146, 13.708], [0.371, 7.817, 14.557], [7.493, 1.018, 7.771], [3.468, 0.144, 14.1], [3.836, 5.091, 13.509], [1.676, 6.366, 6.275], [3.623, 5.179, 10.742], [6.733, 10.228, 12.247], [9.943, 3.062, 9.738], [4.261, 6.503, 5.877], [3.384, 9.647, 9.782], [2.225, 4.316, 15.775], [0.707, 5.04, 6.624], [9.27, 0.934, 12.87], [0.707, 1.94, 7.652], [2.107, 3.532, 12.212], [5.08, 1.998, 7.721], [6.132, 1.206, 12.398], [9.093, 4.758, 21.638], [5.732, 10.252, 19.559], [7.383, 10.294, 17.592], [3.841, 2.171, 22.744], [7.341, 2.172, 22.746], [0.788, 2.181, 14.72], [5.59, 6.12, 23.119], [2.233, 8.999, 17.81], [1.984, 10.272, 19.409], [5.619, 7.494, 18.967], [8.827, 7.524, 18.78], [8.977, 8.97, 17.3], [0.337, 8.894, 21.362], [9.094, 3.315, 23.168], [3.841, 8.893, 21.359], [3.973, 5.026, 17.42], [2.013, 2.293, 19.36], [3.845, 6.172, 21.16], [7.238, 4.961, 17.55], [2.181, 7.542, 19.318], [7.335, 8.892, 21.361], [9.086, 10.006, 21.645], [7.339, 6.173, 21.16], [9.086, 0.872, 23.118], [2.188, 5.026, 19.457], [0.281, 6.604, 19.028], [5.589, 10.01, 21.648], [7.345, 3.643, 21.352], [2.09, 3.313, 23.162], [0.223, 1.151, 18.963], [5.587, 2.267, 19.135], [5.589, 3.588, 17.644], [9.054, 5.098, 19.514], [0.341, 6.174, 21.159], [5.594, 4.76, 21.637], [5.59, 0.875, 23.125], [0.338, 7.417, 22.748], [9.104, 2.362, 19.331], [3.839, 7.418, 22.748], [4.011, 10.29, 17.797], [9.085, 8.561, 23.173], [5.525, 4.966, 19.498], [9.117, 3.824, 17.84], [5.42, 6.071, 15.306], [7.256, 6.245, 19.054], [0.339, 2.17, 22.742], [2.089, 6.118, 23.115], [3.843, 3.642, 21.35], [2.089, 0.871, 23.115], [0.337, 0.923, 21.159], [5.268, 9.701, 15.854], [7.43, 1.144, 19.076], [7.336, 7.417, 22.749], [0.299, 5.226, 17.613], [0.419, 0.351, 15.202], [2.089, 10.005, 21.643], [5.748, 9.149, 17.786], [3.847, 6.353, 18.996], [3.904, 7.952, 14.368], [7.49, 2.515, 17.397], [0.345, 2.685, 17.524], [0.418, 8.201, 17.67], [3.847, 0.923, 21.161], [2.089, 8.561, 23.171], [3.74, 1.248, 19.159], [9.122, 3.829, 15.733], [7.336, 0.923, 21.162], [0.341, 3.643, 21.348], [5.586, 8.564, 23.177], [2.093, 4.757, 21.637], [9.09, 6.12, 23.117], [5.592, 3.317, 23.163], [4.053, 0.824, 15.853], [6.024, 8.045, 14.778], [6.994, 3.748, 13.749], [9.723, 8.633, 15.37], [9.836, 9.007, 11.635], [9.138, 10.281, 19.49], [5.796, 5.176, 13.536], [3.438, 6.025, 15.462], [7.143, 8.009, 16.592], [3.653, 2.429, 17.445], [10.27, 4.938, 13.144], [5.513, 2.374, 15.82], [10.048, 0.238, 17.093], [2.067, 0.127, 16.406], [1.54, 8.983, 14.503], [8.68, 1.116, 14.396], [2.036, 3.774, 17.835], [10.3, 7.553, 13.014], [3.565, 7.578, 17.159], [7.491, 2.607, 15.103], [0.414, 4.114, 14.827], [6.77, 9.489, 13.684]]}, "run_times": ["melt and quench of 2 cells with the learned potential PET-MAD, 64 runs (166 atoms): 2,265 to 5,915 s each on 4 vCPUs (AMD EPYC, Intel Xeon).", "r²SCAN relaxation, 128 runs (166 atoms): 116 to 1,186 s each on 16 vCPUs (AMD EPYC, Intel Xeon).", "HSE06 single point, 4 runs (166 atoms): 663 to 795 s each on 16 vCPUs (AMD EPYC, Intel Xeon)."]}